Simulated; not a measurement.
{"formula": "Li2MnCl5", "space_group": "Cm", "property": "relaxed structure and formation energy", "method": {"name": "r²SCAN+U (U = 1.7 eV on Mn)", "program": "dft", "known_error": "On oxides and halides with a U in our tests, it missed measured formation enthalpies by 0.03 eV per atom and volumes by 1% on average. Its competing phases and elements may have used any of our builds. Put on one zero, their energies agreed within 0.13 meV per atom in nine of ten, but about one magnetic run in fifty ended in another state."}, "notes": ["A learned potential took the relaxation's first steps, and DFT finished it. No distortion of lower symmetry was looked for, except any that an order of spins or orbitals brings, so the crystal may be unstable against one.", "The hull is built from a list of measured and predicted phases of these elements, in the same method. Most of those were relaxed by a learned potential and then loosely by DFT, which in a few left the potential's cell as it was.", "The energies of the metals with a U, and of O₂, F₂ and Cl₂, each have a shift that is fitted to measured formation enthalpies.", "A label such as Cl1 counts that element's sites, in the structure's order.", "The formation energy is relative to bcc Li, Mn's fitted energy and Cl₂'s fitted energy.", "Our list of phases has no other structure of this formula, so none was compared.", "Its gap is called direct or indirect in the zone of the magnetic cell, which is twice as large as the crystal's primitive cell and folds its bands.", "In our tests on five chlorides and bromides, the gap in r²SCAN with a U was up to 1.5 eV too narrow.", "r²SCAN+U can choose the wrong magnetic order, or give one to a crystal that really has none."], "caution": "Some of these results are doubtful; see the notes after them.", "structure": {"cell": {"a": 9.877, "b": 8.153, "c": 5.766, "beta": 126.32}, "sites": [["Li", "4b", 0, 0.211, 0], ["Mn", "2a", 0.2028, 0, 0.811], ["Cl", "2a", 0.1703, 0, 0.3502], ["Cl", "2a", 0.4914, 0, 0.1092], ["Cl", "2a", 0.9226, 0, 0.6204], ["Cl", "4b", 0.2083, 0.2776, 0.8702]], "relaxed_in": "r²SCAN+U (U = 1.7 eV on Mn)", "before_relaxation": {"source": "a calculated one from the Alexandria database", "space_group": "Cm", "cell": {"a": 9.939, "b": 8.316, "c": 5.971, "beta": 125.97}, "sites": [["Li", "4b", 0, 0.209, 0], ["Mn", "2a", 0.1989, 0, 0.7962], ["Cl", "2a", 0.1553, 0, 0.3477], ["Cl", "2a", 0.484, 0, 0.0744], ["Cl", "2a", 0.9259, 0, 0.6376], ["Cl", "4b", 0.2071, 0.2697, 0.8671]]}}, "values": {"formation_energy_eV_per_atom": -1.625, "energy_above_hull_meV_per_atom": 37, "band_gap_eV": 1.34, "gap_is_direct": false, "least_direct_gap_eV": 1.45, "density_g_per_cm3": 2.18, "volume_Å3_per_atom": 23.38, "magnetic_order": "antiferromagnetic", "kind_of_order_is_decided_in_this_method": true, "net_moment_μB_per_formula_unit": 0.0, "dimensions_of_bonding": 3, "is_polar": true, "nearest_neighbours_Å": {"Mn–Cl": 2.28, "Li–Cl": 2.42}, "neighbours": {"Li": "5 Cl at 2.42 to 2.63 Å [distorted LiCl₅ square pyramid]", "Mn": "6 Cl (5 at 2.28 to 2.48 and 1 at 3.31 Å) and 2 Li at 3.28 Å [MnCl₅ square pyramid]", "Cl1": "2 Li at 2.42 Å and 2 Mn at 2.48 and 3.31 Å", "Cl2": "1 Mn at 2.30 Å and 2 Li at 2.45 Å", "Cl3": "1 Mn at 2.29 Å and 2 Li at 2.52 Å", "Cl4": "1 Mn at 2.28 Å and 2 Li at 2.51 and 2.63 Å"}, "shortest_distances_of_other_pairs_Å": {"Li–Li": 3.44}, "lowest_mixture_of_other_formulas": [{"formula": "LiMnCl4", "space_group": "P-1", "share_of_atoms": 0.75, "formation_energy_eV_per_atom": -1.53, "structure_is_from": "Alexandria"}, {"formula": "LiCl", "space_group": "Fm-3m", "share_of_atoms": 0.25, "formation_energy_eV_per_atom": -2.059, "structure_is_from": "the Materials Project"}], "energy_above_that_mixture_meV_per_atom": 37}, "notes_on_the_results": {"notes": ["Through its 5 Cl, Li shares a face with 1 Mn, edges with 1 Li and 1 Mn, and corners with 3 Li (Li–Cl–Li 148 to 151°) and 1 Mn. Through its 6 Cl, Mn shares faces with 2 Li, edges with 2 Li, and corners with 2 Li and 2 Mn (Mn–Cl–Mn 170°).", "Occupations of the d shells' natural orbitals, out of 1 for each spin, with U = 1.7 eV on Mn: Mn, majority 1.00 × 3, 0.99, 0.61 and minority 0.26, 0.12, 0.07, 0.06 × 2.", "The electrons with a U may settle in several states, and this is the lowest that a search found in this cell."]}, "run_times": {"relaxation_and_ground_state": ["The learned potential PET-OMat, first guess at the structure, which DFT may not use (8 atoms): 8 s on 4 vCPUs (AMD EPYC).", "r²SCAN+U single point, 13 runs (spin-polarised): from 11 s (8 atoms, 48 k-points, light settings) to 29 s (16 atoms, 30 k-points, light settings) on 4 vCPUs (Intel Xeon), summing to 4.3 min.", "r²SCAN+U single point, 4 runs (spin-polarised): from 7 s (16 atoms, 32 k-points, light settings) to 20 s (16 atoms, 128 k-points) on 16 vCPUs, summing to 46 s.", "r²SCAN+U search for the lowest filling of the orbitals, 2 runs (spin-polarised, light settings): 16 s (8 atoms, 16 k-points) and 22 s (16 atoms, 9 k-points) on 4 vCPUs (Intel Xeon).", "r²SCAN+U relaxation (8 atoms, 45 k-points, spin-polarised, 7 steps): 8 s on 16 vCPUs (AMD EPYC).", "r²SCAN+U single point with band energies, 3 runs (16 atoms, 128 k-points, spin-polarised): from 15 s (bands at 30 k-points) to 38 s (bands at 54 k-points) on 16 vCPUs, summing to 75 s.", "Together these used 55 vCPU-minutes."]}}